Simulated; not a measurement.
{"formula": "Sr2Ca(PO4)2", "space_group": "R-3m", "property": "spin–orbit splittings at the band edges", "method": {"name": "r²SCAN with spin–orbit coupling", "program": "dft", "known_error": "In our tests on 11 semiconductors with no atom heavier than tellurium, r²SCAN's split-off energies were typically 5% under the measured ones (in Carrier and Wei, arXiv:cond-mat/0403409), while its gaps are usually too narrow, and its spin splittings have had only one test against measurement (Sakano et al., arXiv:1205.3005)."}, "notes": ["The bands, and so the gap, were made self-consistent with spin–orbit coupling, with no atom moved.", "The crystal has an inversion, which with time reversal keeps every level twofold, so no band's spins are split.", "Coordinates of k are in the reciprocal axes of the conventional cell.", "The remaining notes are on the crystal's structure and ground state.", "The gap in r²SCAN is typically 20 to 30% too narrow, by our tests."], "values": {"r²SCAN_gap_without_the_coupling_eV": 6.36, "r²SCAN_gap_with_the_coupling_eV": 6.35, "valence_top_at": "zone-boundary point k = (0, 0, 1.5)", "conduction_bottom_at": "Γ", "valence_spin_splitting_meV": 0, "valence_spin_splitting_coefficient_α_eV_Å": 0, "conduction_spin_splitting_meV": 0, "conduction_spin_splitting_coefficient_α_eV_Å": 0}, "structure": {"cell": {"a": 5.348, "c": 19.52}, "sites": [["Sr", "6c", 0, 0, 0.2049], ["Ca", "3a", 0, 0, 0], ["P", "6c", 0, 0, 0.4037], ["O", "6c", 0, 0, 0.3258], ["O", "18h", 0.1576, 0.8424, 0.5696]], "relaxed_in": "r²SCAN", "starting_structure": "a calculated one, made by putting other elements into a structure from the Materials Project or the Crystallography Open Database and relaxing it with the learned potential PET-OMat"}, "ground_state": {"method": "r²SCAN", "program": "dft", "energy_above_hull_meV_per_atom": 14, "magnetic_order": "none"}, "notes_on_the_results": {"notes": ["Without the coupling, neither edge is a threefold level that lies clear of the other bands, so no split-off energy is given."]}, "run_times": {"this_property": ["r²SCAN+SOC single point with band energies (13 atoms, 108 k-points, with a search for the band edges over many further k-points): 11 s on 16 vCPUs (AMD EPYC)."]}}